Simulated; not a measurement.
{"property": "core-level binding energies and their shifts (XPS)", "surface": "bare W(110)", "species": "SiH3(NSi2H6) (trisilylamine), after a reaction on the surface. It is split into H8NSi3 (bonded to the surface's W) and H (bonded to the surface's W). Within the adsorbate 1 Si–H bond opened.", "structure_from": "r²SCAN+rVV10 in our DFT code relaxed it, after a search with a learned potential. That search was for the whole adsorbate and met this product on the way, so other products may lie lower, and the barrier to it wasn't calculated. In that functional it lies at -7.31 eV from the clean slab and the free adsorbate.", "series": ["Core levels of the products of the adsorption of the monoaminosilanes on bare W(110), changing the amino group", "Core levels of the products of the adsorption of SiH3(NSi2H6) on the close-packed faces of bare metals, changing the metal", "Core levels of the products of the adsorption of SiH3(NSi2H6) on the metals, nitrides and oxides that meet in selective deposition, changing the surface"], "slab": "The slab was cut from the bulk crystal, with 4 atomic layers. The lowest 2 are held at the bulk's places. Here its cell has 64 W, 3 Si, 9 H and N in all, on 1.13 nm², which makes 0.88 of the added species per nm².", "definition": "A binding energy is the energy that takes one electron out of that atom's core shell, with the other electrons relaxed and the nuclei held, as in the main line of an X-ray photoelectron spectrum (XPS). It counts from the Fermi level. For a shift from a gas, the clean face's work function is added. A shift is this line less the other, so that a positive one is a higher binding energy. Its initial-state part is the change in the depth of the shell's Kohn–Sham level without a hole, and its final-state part is the rest, which is negative where the hole is better screened. Satellites, multiplets and vibrations are left out.", "method": "Plane-wave PAW DFT in VASP 6.6.1, in r²SCAN, RPBE and PBEsol, all on that one structure, with a cutoff of 450 eV, real-space projectors, Gaussian smearing of 0.15 eV, a Γ-centred 3×3 mesh, and the Coulomb kernel cut off across the vacuum. The PAW files are W_sv_GW, Si_GW, H and N_GW. Each energy is the difference of two self-consistent total energies, with and without the hole (ΔSCF). The hole is spherical and has no spin, and the rest of the core is frozen. The runs have no spin. The electron goes to the Fermi level. Our own classical correction, for a charge and its mirror image with the calculated dipole, takes out the repulsion of the hole's periodic images. Charges are Bader's, from critic2, and count the hole's own. They're only a rough guide to a shift, since a hole makes its atom's basin swell, and the border between two atoms of one element moves easily. So a species' gain of Bader electrons overstates what the hole draws from the slab, most of all where its atom is bonded to the surface. A bond here is a distance within about 0.4 Å of the sum of two covalent radii. For H that is 0.3 Å, but one of the species' that bridges to the surface stays bonded until it's about a fifth further off than in the free molecule.", "scale": "The calculation gives only differences, so each functional is made to match one measured line of each element, which no shift depends on: Si 2p3/2 at 107.1 eV in SiH4 gas (our estimate from the 107.3 eV that Ozaki et al., 2016 give for Si 2p, which we take for the doublet's centre); N 1s at 405.52 eV in NH3 gas (as given by Jana and Herbert, 2023); W 4f7/2 at 31.4 eV from the Fermi level in tungsten (as given by the X-Ray Data Booklet).", "known_errors": "Our lab check was on faces of metals, clean and with atoms or small molecules. r²SCAN missed 19 measured shifts of the substrate's own top atoms by 0.07 eV on average, or 20% of their mean size (RPBE by 0.06 eV and PBEsol by 0.06 eV), and by 0.1 at most, and had the right sign in 15 of the 15 of 0.2 eV or more. It missed 34 binding energies by 0.20 eV on average, or 0.05% (RPBE by 0.26 eV and PBEsol by 0.27 eV), and by 0.7 at most. In a change of those from one species or surface to another it missed by 0.29 eV, or 23% of the changes' mean size. That met our own marks. It had no case like this one, with such a species on this sort of substrate, so these values' errors may be larger. On the molecules by which we chose the PAW files, r²SCAN's shifts differed on average from those of all-electron PySCF, whose whole core relaxes, by 0.18 eV for Si (7%; 6 molecules; 0.11 eV in the final-state part alone), 0.04 eV for N (1%; 8 molecules; 0.02 eV in the final-state part alone) and 0.07 eV for W (1%; 4 molecules; 0.03 eV in the final-state part alone). In tests on Al, Cu or Ru, a line moved by 0.02 eV on average and 0.07 at most with the holes twice as far apart, at the same coverage (6 holes, in PBEsol); by 0.01 eV on average and 0.02 at most with a finer k-mesh (6 holes, in PBEsol); by 0.04 eV on average and 0.14 at most with a cutoff of 600 eV and exact projectors (6 holes, in r²SCAN). At the top of a tall species the holes' distance moved one by 0.11 eV. No thicker slab of a metal was tested. No shift of a surface species from a free molecule was checked against measurements, and such a one also has the error of the face's vacuum level. The lines are for this coverage, and include the field of the species in the other cells. In three PBEsol tests outside metals, a quarter of the coverage moved a line by 0.14 to 0.37 eV, or 14 to 27% of the species' change to the vacuum level. A line also depends on its structure: bonds 0.02 Å shorter moved one molecule's Hf 4f by 0.22 eV.", "substrate": {"about": "Its own lines are of a hole in a supercell of 64 atoms of the bulk crystal, at the slab's calculated lattice. The scales' crystals have lattices of their own, so even a pure metal's line can differ a little from the one that sets its scale.", "binding_energy_eV": {"W 4f7/2": {"r²SCAN": 31.39, "RPBE": 31.39, "PBEsol": 31.39}}, "clean_face's_work_function_eV": {"r²SCAN": 4.92, "RPBE": 4.68, "PBEsol": 4.92}, "work_function_with_the_species_in_r²SCAN_eV": 4.56}, "lines": [{"line": "Si 2p3/2", "atom": "Si1", "which_is": "Si in H8NSi3, bonded to 3 H and N, and to 2 W of the surface", "atoms_like_it_with_itself": 1, "bond_lengths_ang": {"H": [1.48, 1.7, 1.7], "N": [1.81], "surface W": [2.57, 2.57]}, "height_over_the_clean_face's_outermost_heavy_atom_ang": 2.0, "binding_energy_eV": {"r²SCAN": 100.5, "RPBE": 100.49, "PBEsol": 100.48}, "shifts": [{"from": "free SiH3(NSi2H6)'s Si bonded to 3 H and N", "eV": {"r²SCAN": -1.74, "RPBE": -1.91, "PBEsol": -1.71}, "initial-state_part_in_r²SCAN_eV": 1.28, "final-state_part_in_r²SCAN_eV": -3.02}], "in_r²SCAN": {"bader_charge_without_and_with_the_hole_e": [1.97, 1.03], "species'_gain_of_bader_electrons_with_the_hole": 1.04, "correction_for_the_hole's_images_already_included_eV": 0.0}}, {"line": "N 1s", "atom": "N2", "which_is": "N in H8NSi3, bonded to 3 Si, and to W of the surface", "atoms_like_it_with_itself": 1, "bond_lengths_ang": {"Si": [1.81, 1.82, 1.83], "surface W": [2.27]}, "height_over_the_clean_face's_outermost_heavy_atom_ang": 2.3, "binding_energy_eV": {"r²SCAN": 397.37, "RPBE": 397.4, "PBEsol": 397.58}, "shifts": [{"from": "free SiH3(NSi2H6)'s N bonded to 3 Si", "eV": {"r²SCAN": -1.58, "RPBE": -1.71, "PBEsol": -1.51}, "initial-state_part_in_r²SCAN_eV": 1.37, "final-state_part_in_r²SCAN_eV": -2.95}], "in_r²SCAN": {"bader_charge_without_and_with_the_hole_e": [-2.2, -1.73], "species'_gain_of_bader_electrons_with_the_hole": 0.92, "correction_for_the_hole's_images_already_included_eV": 0.0}}, {"line": "Si 2p3/2", "atom": "Si3", "which_is": "Si in H8NSi3, bonded to 2 H and N, and to 2 W of the surface", "atoms_like_it_with_itself": 1, "bond_lengths_ang": {"H": [1.49, 1.64], "N": [1.83], "surface W": [2.51, 2.7]}, "height_over_the_clean_face's_outermost_heavy_atom_ang": 2.1, "binding_energy_eV": {"r²SCAN": 100.1, "RPBE": 100.12, "PBEsol": 100.15}, "shifts": [{"from": "free SiH3(NSi2H6)'s Si bonded to 3 H and N", "eV": {"r²SCAN": -2.14, "RPBE": -2.28, "PBEsol": -2.04}, "initial-state_part_in_r²SCAN_eV": 1.04, "final-state_part_in_r²SCAN_eV": -3.18}], "in_r²SCAN": {"bader_charge_without_and_with_the_hole_e": [1.68, 0.89], "species'_gain_of_bader_electrons_with_the_hole": 1.07, "correction_for_the_hole's_images_already_included_eV": 0.0}}, {"line": "Si 2p3/2", "atom": "Si4", "which_is": "Si in H8NSi3, bonded to 3 H and N, and to 2 W of the surface", "atoms_like_it_with_itself": 1, "bond_lengths_ang": {"H": [1.48, 1.71, 1.77], "N": [1.82], "surface W": [2.53, 2.65]}, "height_over_the_clean_face's_outermost_heavy_atom_ang": 2.1, "binding_energy_eV": {"r²SCAN": 100.59, "RPBE": 100.58, "PBEsol": 100.58}, "shifts": [{"from": "free SiH3(NSi2H6)'s Si bonded to 3 H and N", "eV": {"r²SCAN": -1.65, "RPBE": -1.82, "PBEsol": -1.61}, "initial-state_part_in_r²SCAN_eV": 1.39, "final-state_part_in_r²SCAN_eV": -3.04}], "in_r²SCAN": {"bader_charge_without_and_with_the_hole_e": [1.94, 1.02], "species'_gain_of_bader_electrons_with_the_hole": 1.03, "correction_for_the_hole's_images_already_included_eV": 0.0}}, {"line": "W 4f7/2", "atom": "W5", "which_is": "surface W bonded to H and 10 W, and to Si of the species", "atoms_like_it_with_itself": 6, "bond_lengths_ang": {"H": [1.82], "W": "2.71 to 3.18", "species Si": [2.57]}, "height_over_the_clean_face's_outermost_heavy_atom_ang": 0.1, "binding_energy_eV": {"r²SCAN": 31.1, "RPBE": 31.11, "PBEsol": 31.1}, "shifts": [{"from": "the substrate's own line", "eV": {"r²SCAN": -0.29, "RPBE": -0.28, "PBEsol": -0.29}, "initial-state_part_in_r²SCAN_eV": -0.24, "final-state_part_in_r²SCAN_eV": -0.05}], "in_r²SCAN": {"bader_charge_without_and_with_the_hole_e": [0.16, -0.48], "range_of_the_like_atoms'_initial-state_shifts_from_this_one_eV": [-0.14, 0.23], "correction_for_the_hole's_images_already_included_eV": 0.0}}, {"line": "W 4f7/2", "atom": "W6", "which_is": "surface W bonded to H and 10 W", "atoms_like_it_with_itself": 2, "bond_lengths_ang": {"H": [2.05], "W": "2.69 to 3.17"}, "height_over_the_clean_face's_outermost_heavy_atom_ang": 0.0, "binding_energy_eV": {"r²SCAN": 31.21, "RPBE": 31.21, "PBEsol": 31.22}, "shifts": [{"from": "the substrate's own line", "eV": {"r²SCAN": -0.18, "RPBE": -0.18, "PBEsol": -0.17}, "initial-state_part_in_r²SCAN_eV": -0.03, "final-state_part_in_r²SCAN_eV": -0.15}], "in_r²SCAN": {"bader_charge_without_and_with_the_hole_e": [0.09, -0.48], "correction_for_the_hole's_images_already_included_eV": 0.0}}, {"line": "W 4f7/2", "atom": "W7", "which_is": "surface W bonded to 10 W, and to N of the species", "atoms_like_it_with_itself": 1, "bond_lengths_ang": {"W": "2.68 to 3.14", "species N": [2.27]}, "height_over_the_clean_face's_outermost_heavy_atom_ang": 0.0, "binding_energy_eV": {"r²SCAN": 31.32, "RPBE": 31.31, "PBEsol": 31.32}, "shifts": [{"from": "the substrate's own line", "eV": {"r²SCAN": -0.07, "RPBE": -0.08, "PBEsol": -0.07}, "initial-state_part_in_r²SCAN_eV": 0.02, "final-state_part_in_r²SCAN_eV": -0.09}], "in_r²SCAN": {"bader_charge_without_and_with_the_hole_e": [0.33, -0.32], "correction_for_the_hole's_images_already_included_eV": 0.0}}], "agreement_of_the_functionals": {"shifts_whose_sign_they_agree_on": 6, "shifts_whose_sign_they_disagree_on": 0, "other_shifts_within_0.1_eV_of_zero_in_one_or_more": 1, "their_mean_span": "0.13 eV, or 11% of the shifts' mean size"}, "clean_face's_top_atoms'_binding_energies_in_r²SCAN_eV": ["W bonded to 10 W, 0.0 Å deep: 31.16", "W bonded to 14 W, 2.2 Å deep: 31.40"], "structure": {"about": "In Å, with z along the outward normal. The atoms with lines are numbered, and the rest of the species and the slab's nearest atoms follow.", "cell_ang": [[10.951, 0.0, 0.0], [-3.65, 10.325, 0.0], [0.0, 0.0, 21.0]], "atoms": ["Si1 0.00 0.00 0.00", "N2 1.46 -1.06 0.21", "Si3 3.13 -0.34 0.07", "Si4 1.26 -2.87 0.07", "W5 0.59 1.52 -1.98", "W6 -3.93 -1.08 -2.02", "W7 1.54 -1.08 -2.05", "H -1.19 -1.19 -0.18", "H 0.77 1.50 -0.18", "H -0.52 0.38 1.34", "H 3.01 1.29 -0.04", "H 3.72 -0.40 1.44", "H 2.89 -3.48 -0.21", "H 1.25 -3.39 1.46", "H -0.39 -3.29 -0.15", "W -1.23 -1.06 -1.99", "W 2.49 -3.68 -1.98", "W -0.26 -3.66 -1.95", "W 3.36 1.47 -1.93", "H -5.40 -2.00 -0.92", "W 4.30 -1.08 -2.02", "W 0.63 -2.39 -4.21", "W 2.46 0.22 -4.20", "W -3.02 0.20 -4.20", "W -4.85 -2.38 -4.20", "W -0.28 4.08 -2.04", "W -2.14 1.51 -2.04", "W -0.28 0.20 -4.22", "W 1.56 2.79 -4.20", "W -4.85 1.49 -2.04", "W -2.99 -3.68 -2.04", "W -5.73 -3.69 -2.00", "W -1.19 2.78 -4.20", "W 3.36 -2.38 -4.22", "W -5.76 0.22 -4.20", "W -2.11 -2.40 -4.21", "W 2.46 4.07 -2.04"]}, "run_times": ["the ground state of a slab in VASP, in PBEsol and then RPBE and then r²SCAN (77 atoms): 5,906 s on 16 vCPUs (AMD EPYC).", "a core hole of a slab in VASP, in PBEsol and then RPBE and then r²SCAN, 7 runs (77 atoms): 3,139 to 8,767 s each on 16 vCPUs (AMD EPYC, Intel Xeon)."]}